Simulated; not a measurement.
{"formula": "CsK2MgF5", "space_group": "Immm", "property": "spin–orbit splittings at the band edges", "method": {"name": "r²SCAN with spin–orbit coupling", "program": "dft", "known_error": "In our tests on 11 semiconductors with no atom heavier than tellurium, r²SCAN's split-off energies were typically 5% under the measured ones (in Carrier and Wei, arXiv:cond-mat/0403409), while its gaps are usually too narrow, and its spin splittings have had only one test against measurement (Sakano et al., arXiv:1205.3005)."}, "notes": ["The bands, and so the gap, were made self-consistent with spin–orbit coupling, with no atom moved.", "The crystal has an inversion, which with time reversal keeps every level twofold, so no band's spins are split.", "The remaining notes are on the crystal's structure and ground state.", "The gap of a halide in r²SCAN is typically 25 to 35% too narrow, by our tests."], "values": {"r²SCAN_gap_without_the_coupling_eV": 6.94, "r²SCAN_gap_with_the_coupling_eV": 6.93, "valence_top_at": "Γ", "conduction_bottom_at": "Γ", "valence_spin_splitting_meV": 0, "valence_spin_splitting_coefficient_α_eV_Å": 0, "conduction_spin_splitting_meV": 0, "conduction_spin_splitting_coefficient_α_eV_Å": 0}, "structure": {"cell": {"a": 4.041, "b": 6.372, "c": 12.02}, "sites": [["Cs", "2a", 0, 0, 0], ["K", "4j", 0.5, 0, 0.2818], ["Mg", "2c", 0.5, 0.5, 0], ["F", "2d", 0.5, 0, 0.5], ["F", "8l", 0, 0.2166, 0.378]], "relaxed_in": "r²SCAN", "starting_structure": "a calculated one from the Alexandria database"}, "ground_state": {"method": "r²SCAN", "program": "dft", "energy_above_hull_meV_per_atom": 5, "magnetic_order": "none"}, "notes_on_the_results": {"notes": ["Without the coupling, neither edge is a threefold level that lies clear of the other bands, so no split-off energy is given."]}, "run_times": {"this_property": ["r²SCAN+SOC single point with band energies (9 atoms, 72 k-points, with a search for the band edges over many further k-points): 5 s on 16 vCPUs (AMD EPYC)."]}}